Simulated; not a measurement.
{"series": "AlN with n Mg on cation sites and n Zr on cation sites, in a cell of 48 formula units, with the dopants in quasi-random arrangement 4, stress-free", "what_changes": "the number n", "about": "These values are gathered from the members' own records, and the series may have further members that aren't given here. A pair of members is compared in the methods that have both. The methods disagree on it if two put it in opposite orders, each by more than any stated margin, and it's otherwise too close to tell if one is within that margin. Signs are counted likewise. A percentage is null where the mean size is within the margin. Agreement between methods doesn't show that they're right.", "quantities": [{"quantity": "the rock salt phase's energy over the wurtzite phase's, in meV per formula unit"}, {"quantity": "the wurtzite phase's gap, in eV", "methods_and_checks": ["DFT, from structures that the learned potential PET-MAD proposed. Each semilocal functional has its own relaxations, and any other method is a single point on those of r²SCAN+rVV10. The gap counts a defect's level. The nearest checks against measurements follow. The HSE06 gap, against AlScN, AlBN, AlYN and ZnMgO films: 12% off on 13 values (mark 10%); the changes are 39% off; 7 of 8 go the right way. This missed our marks."], "agreement": {"margin": 0.03, "all methods": {"on_each_pair's_order": {"agree": 3, "disagree": 0}}, "r²SCAN against r²SCAN+rVV10": {"on_each_pair's_order": {"agree": 3, "disagree": 0}, "mean_difference": 0.0267, "mean_absolute_difference_as_percent_of_the_mean_size": 0.9}, "PBEsol against r²SCAN+rVV10": {"on_each_pair's_order": {"agree": 3, "disagree": 0}, "mean_difference": -0.51, "mean_absolute_difference_as_percent_of_the_mean_size": 16.4}, "HSE06 against r²SCAN+rVV10": {"on_each_pair's_order": {"agree": 3, "disagree": 0}, "mean_difference": 0.777, "mean_absolute_difference_as_percent_of_the_mean_size": 24.9}}}, {"quantity": "the barrier to uniform reversal by the layered hexagonal structure, in meV per formula unit"}, {"quantity": "the barrier on the lowest free path found, in meV per formula unit"}, {"quantity": "the polarisation that reverses by the layered hexagonal structure, in μC/cm²", "methods_and_checks": ["DFT, from structures that the learned potential PET-MAD proposed. Each semilocal functional has its own relaxations, and any other method is a single point on those of r²SCAN+rVV10. The nearest checks against measurements follow, for r²SCAN+rVV10. The polarisation, against the remanent one of AlScN, AlBN, AlYN, AlGdN, GaScN and ZnMgO films: 7% off on 15 values (mark 10%); the changes are 37% off; 6 of 6 go the right way. This met our marks."], "agreement": {"margin": 0.3, "all methods": {"on_each_pair's_order": {"agree": 3, "disagree": 0}}, "r²SCAN against r²SCAN+rVV10": {"on_each_pair's_order": {"agree": 3, "disagree": 0}, "mean_difference": 0.367, "mean_absolute_difference_as_percent_of_the_mean_size": 0.5}, "PBEsol against r²SCAN+rVV10": {"on_each_pair's_order": {"agree": 3, "disagree": 0}, "mean_difference": -1.93, "mean_absolute_difference_as_percent_of_the_mean_size": 1.6}}}]}